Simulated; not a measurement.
{"material": "amorphous Hf₆₇Ti₂₇Zn₆ oxide", "nominal_atomic_percent": {"Hf": 22.79, "O": 65.99, "Ti": 9.18, "Zn": 2.04}, "how_its_cells_were_made": "The learned potential PET-MAD-S 1.6 cooled 6 melts of about 98 atoms (starting temperature 4200 to 4500 K) at 92 to 99 K/ps, with its pressure corrected to DFT's, to 45% of their starting temperature, and then to 300 K in a few ps. VASP, in r²SCAN+rVV10 without spin, then relaxed each glass's atoms and volume at 0 K. Springs kept the hot anions from pairing. So fast a quench leaves more disorder than a real glass has, and the composition may really crystallise or unmix.", "cells": 6, "density": {"method": "The volume that VASP's r²SCAN+rVV10 gave after the learned potential's quench.", "known_error": "It was 4% from the measured density (root mean square) in 45 oxide glasses and dense films.", "g_per_cm3": 7.81}, "thermal_conductivity": {"method": "Calculated by the harmonic theory of Allen and Feldman, in r²SCAN+rVV10 without spin, by our plane-wave PAW DFT code. That relaxed each cell's atoms again at its volume, to 0.003 eV/Å, and found its force constants by perturbation theory, at 500 eV and Γ. They were interpolated to 4×4×4 wavevectors, with the long-ranged forces of the Born charges. A mode's diffusivity sums its couplings to the others by the heat flux, and we gave that sum's delta function a Gaussian's standard deviation of 1.1 to 1.2 meV, which is four spacings of the lower half of the modes. The modes have Bose–Einstein statistics, and the structure is frozen at every temperature. Anharmonicity, the long free paths of sound waves, any electrons' heat and a film's interfaces are left out.", "known_error": "It usually reads low, and it failed its check on films. For about 55 bulk oxide glasses at room temperature, it gave a median 0.8 of the measured value, and 0.65 to 1.1 for eight in ten. About a quarter of those were measured as diffusivities, which we multiplied by our own heat capacities. For 19 oxide and nitride films the median was 0.8 too, but that range was 0.5 to 1.6, and it predicted the changes between one laboratory's films no better than assuming none. In–Zn and In–Ga–Zn oxides read 0.45 to 0.75, and no oxide of Hf or Zr could be checked. Other temperatures are nearly unchecked, and the cold values can be much lower still, as Si₃N₄'s was at 100 K.", "numerical_tests": "In tests on three to fourteen oxide cells each, other k-points, a higher cutoff or HSE06 moved the value at 300 K by under 2%. Twice the atoms moved Al₂O₃'s by 2%, and SiO₂'s by −1 ± 8%. VASP's force constants, with our own sum, agreed within 3% in two cells.", "cautions": ["Some of these results are doubtful; see the notes after them."], "at_300_k_w_per_m_k": 0.843, "its_standard_error_over_the_cells": 0.01, "by_cell_at_300_k_w_per_m_k": {"1": 0.805, "2": 0.839, "3": 0.825, "4": 0.898, "5": 0.845, "6": 0.848}, "thermal_diffusivity_at_300_k_mm2_per_s": 0.329, "by_temperature_w_per_m_k": {"100 K": 0.399, "150 K": 0.56, "200 K": 0.684, "250 K": 0.776, "300 K": 0.843, "400 K": 0.928, "500 K": 0.976, "600 K": 1.01}, "notes_on_the_results": {"cautions": ["In cell 4, some interpolated modes away from Γ are imaginary, and are left out."]}}, "minimum_thermal_conductivity": {"method": "Cahill and Pohl's formula, for comparison, with the speeds of sound from Voigt's averages of VASP's r²SCAN+rVV10 elastic constants. For those a learned potential proposed how the ions follow a strain.", "known_error": "For about 75 oxides and nitrides, the value at 300 K was a median 1.0 times the measured one, and 0.7 to 1.6 for eight in ten. Such cells' Young's moduli average about a fifth under the measured ones, so the speeds are probably a tenth low.", "longitudinal_and_transverse_speeds_km_per_s": [4.82, 2.48], "at_300_k_w_per_m_k": 0.93, "at_high_temperature_w_per_m_k": 1.0}, "thermodynamics": {"method": "Our harmonic sums over the same r²SCAN+rVV10 modes of our DFT code, at constant volume.", "known_error": "They weren't checked against measurements. They leave out anharmonicity, expansion, the glass transition and the configurational entropy.", "heat_capacity_j_per_g_k": {"100 K": 0.135, "150 K": 0.203, "200 K": 0.258, "250 K": 0.298, "300 K": 0.328, "400 K": 0.367, "500 K": 0.389, "600 K": 0.402}, "vibrational_entropy_at_300_k_j_per_k_and_mole_of_atoms": 19.8, "zero_point_energy_mev_per_atom": 69.1}, "vibrations": {"method": "Our sums over the same harmonic r²SCAN+rVV10 modes and Allen–Feldman diffusivities of our DFT code, with the cells pooled. A participation ratio is 1 where all atoms share a mode's energy equally.", "known_error": "They weren't checked against measurements. In four cells of various glasses, VASP's wavenumbers agreed within about 5 cm⁻¹ (root mean square). So small a cell describes the lowest band poorly, and overstates a localised mode's participation ratio.", "columns": ["per cent of the modes", "their mean diffusivity in mm²/s", "per cent of the conductivity at 300 K", "their mean participation ratio at Γ", "per cent of the infrared intensity at Γ, by the Born charges of every cell"], "by_wavenumber_per_cm": {"0 to 50": [1.8, 0.813, 5.8, 0.18, 0.2], "50 to 100": [7.9, 0.446, 14.0, 0.21, 0.8], "100 to 150": [9.5, 0.365, 13.6, 0.26, 1.5], "150 to 200": [8.6, 0.323, 10.6, 0.34, 3.2], "200 to 250": [7.9, 0.276, 8.0, 0.4, 6.5], "250 to 300": [7.6, 0.286, 7.6, 0.38, 10.0], "300 to 350": [7.4, 0.298, 7.3, 0.38, 10.6], "350 to 400": [6.7, 0.297, 6.2, 0.37, 10.7], "400 to 450": [6.9, 0.296, 5.9, 0.35, 12.3], "450 to 500": [7.1, 0.294, 5.6, 0.34, 10.7], "500 to 550": [6.2, 0.281, 4.3, 0.31, 9.2], "550 to 600": [5.6, 0.274, 3.4, 0.29, 7.8], "600 to 650": [4.5, 0.286, 2.6, 0.27, 5.3], "650 to 700": [2.9, 0.308, 1.6, 0.26, 3.8], "700 to 750": [3.3, 0.316, 1.7, 0.26, 2.4], "750 to 800": [3.0, 0.259, 1.1, 0.21, 1.8], "800 to 850": [2.0, 0.197, 0.5, 0.12, 1.6], "850 to 900": [1.0, 0.126, 0.1, 0.07, 1.2], "900 to 950": [0.3, 0.129, 0.0, 0.03, 0.5]}}, "dielectric_response": {"method": "Perturbation theory in r²SCAN+rVV10 by our DFT code, on a shifted 2×2×2 mesh, with the ions' part from the harmonic modes at Γ. One soft mode can dominate that part in a cell, so these are medians over every cell.", "known_error": "These weren't themselves checked against measurements. In 356 oxide cells both constants were a median 2% above those of a method in VASP, whose static constant erred by about 25% against measured oxides. That one was 1.6 to 1.8 times too high for five of nine films with much La or Zr, and only 0.4 to 0.6 of the four highest measured constants, those of Nb₂O₅, SrTa₂O₆, LaLuO₃ and a bismuth borate.", "electronic_dielectric_constant": 4.6, "static_dielectric_constant": 21.2, "mean_born_charges_e": {"Hf": 5.12, "O": -2.5, "Ti": 4.78, "Zn": 2.32}}, "run_times": ["r²SCAN+rVV10 relaxation, perturbation theory with a field and Allen–Feldman sums in our DFT code, 6 runs (97 to 100 atoms): 617 to 786 s each on 16 vCPUs (AMD EPYC)."]}